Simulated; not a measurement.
{"formula": "RbK2Bi", "space_group": "Fm-3m", "property": "effective masses", "method": {"name": "r²SCAN+rVV10 without spin–orbit coupling or phonons, as the bare bands' conductivity masses, averaged over each edge's carriers at 300 K", "program": "Our DFT code and BoltzTraP2 26.3.1", "known_error": "In our tests on two lead chalcogenides, of whose gaps spin–orbit coupling takes much, masses without it were about four times the measured ones or more."}, "notes": ["The distance to the next band is the least at one k-point, among the states within 0.1 eV of the edge.", "Spin–orbit coupling splits a degenerate valence top, and in our tests on nine cubic crystals made the holes' density-of-states mass 1.8 times lighter.", "The remaining notes are on the crystal's structure and ground state.", "The ground state's two gaps alone don't show whether spin–orbit coupling has inverted the bands.", "Without spin–orbit coupling, the gap in r²SCAN+rVV10 of a compound of Pb, Bi or Po can be far wider than the real one, as it is in PbTe and Bi₂Te₃.", "With spin–orbit coupling a gap in r²SCAN+rVV10 is usually too narrow, unless the bands are inverted, so it needn't be nearer the real one than the gap without."], "caution": "Some of these results are doubtful; see the notes after them.", "structure": {"cell": {"a": 8.598}, "sites": [["Rb", "4a", 0, 0, 0], ["K", "8c", 0.25, 0.25, 0.25], ["Bi", "4b", 0.5, 0.5, 0.5]], "relaxed_in": "r²SCAN+rVV10", "starting_structure": "a calculated one from the Alexandria database"}, "values": {"electron_mass_mₑ": 0.12, "electron_density_of_states_mass_mₑ": 0.11, "effective_density_of_conduction_states_at_300_K_per_cm3": 9.6e+17, "conduction_bottom_at": "Γ", "distance_to_the_next_conduction_band_eV": 2.02, "hole_mass_mₑ": 2.4, "hole_density_of_states_mass_mₑ": 7.2, "effective_density_of_valence_states_at_300_K_per_cm3": 4.8e+20, "valence_top_at": "Γ", "distance_to_the_next_valence_band_eV": 0.0}, "ground_state": {"method": "r²SCAN+rVV10", "program": "our DFT code", "energy_above_hull_meV_per_atom": 0, "magnetic_order": "none"}, "notes_on_the_results": {"notes": ["Spin–orbit coupling, which is left out, takes much of HSE06's gap, so the real masses may be far from these, and even several times lighter.", "Three bands meet at the valence top, to within 5 meV.", "Spin–orbit coupling may invert these bands, which would make these masses false.", "The remaining notes are on the crystal's structure and ground state.", "An estimate puts this formula's other structure higher. It rests on a stored DFT result in VASP's r²SCAN+rVV10, shifted by a fit to the scale of our DFT code's r²SCAN+rVV10. Only the shift depends on a structure that a learned potential relaxed."]}, "run_times": {"this_property": ["Our DFT code, r²SCAN+rVV10 single point with band energies, 4 runs (4 atoms, 5×5×5 k-mesh): from 5 s (bands at 20 k-points) to 8 s (bands at 110 k-points) on 4 vCPUs (AMD EPYC), summing to 26 s.", "Our DFT code, r²SCAN+rVV10 single point with band energies, 2 runs (4 atoms, 5×5×5 k-mesh, bands at 320 k-points): 5 to 7 s each on 16 vCPUs (AMD EPYC).", "BoltzTraP2, band interpolation and Boltzmann transport (4 atoms, 4 bands, 347 irreducible k-points): 14 s on 4 vCPUs (AMD EPYC).", "Together these used 5.9 vCPU-minutes."]}}